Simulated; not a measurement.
{"formula": "Co2Ge3", "space_group": "C2/c", "property": "altermagnetism and spin splitting", "method": {"name": "r²SCAN", "program": "dft", "known_error": "Its classing of a given order agreed with a second analysis for all 137 antiferromagnets in our tests, so it is as sure as the calculated order and structure."}, "notes": ["These values belong to the calculated collinear order, which may well not be the real one, and another order would have others.", "In the calculated order, spins are opposed in all of the Co–Co pairs at 2.72 Å and in none at 2.81 Å. The real crystal's pattern can be another.", "The remaining notes are on the crystal's structure and ground state.", "r²SCAN puts the magnetic metals Cr, Fe and Co too low in energy beside many of their compounds, so one that has been made can seem unstable, most of all where that element is among its competing phases.", "r²SCAN can give a metal moments that are too large, or that the real one lacks, and can choose the wrong order."], "caution": "The crystal's structure or ground state is in some doubt; see the notes after the results.", "structure": {"cell": {"a": 10.642, "b": 5.028, "c": 6.588, "beta": 123.76}, "sites": [["Co", "8f", 0.0666, 0.2392, 0.4962], ["Ge", "4e", 0, 0.6186, 0.25], ["Ge", "8f", 0.1855, 0.103, 0.2806]], "relaxed_in": "r²SCAN", "starting_structure": "a calculated one from the Open Quantum Materials Database"}, "values": {"is_altermagnet": false, "largest_spin_moment_within_a_sphere_μB": 0.2}, "ground_state": {"method": "r²SCAN", "program": "dft", "energy_above_hull_meV_per_atom": 99, "magnetic_order": "antiferromagnetic", "kind_of_order_is_decided_in_this_method": false}, "notes_on_the_results": {"notes": ["It isn't an altermagnet, since a translation takes one spin's atoms to the other's, which makes the two spins' bands the same at every k-point. None of the orders that were searched is one.", "The remaining notes are on the crystal's structure and ground state.", "The crystal's relaxation began in space group R-3c with 10 atoms in the primitive cell, and didn't keep that symmetry.", "Against the structure on which the magnetic orders were first compared, the lowest one's relaxation strains the crystal by up to 11.0% and shifts atoms by up to 0.24 Å.", "Relaxed from the crystal's structure, a start with parallel spins ends as low or lower, so the magnetic order is in doubt."]}}